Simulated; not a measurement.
{"formula": "Ca2Cd2As3", "space_group": "C2/m", "property": "band gap", "method": {"name": "HSE06, without phonons or spin–orbit coupling, but for the values that name the coupling", "program": "dft", "known_error": "In our tests on 27 semiconductors to which it gave under 1 eV, HSE06 missed the measured gap by 0.2 eV on average."}, "notes": ["HSE06's band edges were sought on its k-mesh, at points where the ground state's bands lie at or near their edges, and where its own levels pointed to a narrower gap. So a place that symmetry doesn't fix is usually taken from those bands, and is only rough.", "Coordinates of k are in the reciprocal axes of the conventional cell."], "structure": {"cell": {"a": 15.975, "b": 4.372, "c": 11.996, "beta": 125.96}, "sites": [["Ca", "4i", 0.112, 0, 0.4593], ["Ca", "4i", 0.2324, 0, 0.8272], ["Cd", "4i", 0.0885, 0, 0.1587], ["Cd", "4i", 0.4501, 0, 0.1869], ["As", "4i", 0.1337, 0, 0.9766], ["As", "4i", 0.3396, 0, 0.6792], ["As", "4i", 0.4144, 0, 0.384]], "relaxed_in": "r²SCAN", "starting_structure": "a calculated one, made by putting other elements into a structure from the Materials Project or the Crystallography Open Database and relaxing it with the learned potential PET-OMat"}, "values": {"band_gap_eV": 0.91, "gap_type": "indirect", "valence_top_at": "near k = (0.6, 0, 0.04)", "conduction_bottom_at": "near k = (0.22, 0.01, 0.2)", "least_direct_gap_eV": 0.98, "least_direct_gap_at": "near k = (0.31, 0.01, 0.16)", "band_gap_with_spin_orbit_eV": 0.9}, "ground_state": {"method": "r²SCAN", "program": "dft", "energy_above_hull_meV_per_atom": 23, "band_gap_eV": 0.64, "magnetic_order": "none"}, "notes_on_the_results": {"notes": ["At their nearest, the two edges' k-points lie 0.15 Å⁻¹ apart.", "The gap with spin–orbit coupling is HSE06's, less the 0.01 eV that the coupling takes from the gap in r²SCAN on this structure."]}, "run_times": {"this_property": ["HSE06 single point with band energies (14 atoms, 54 k-points, bands at 8 k-points): 36 s on 16 vCPUs (AMD EPYC).", "r²SCAN+SOC single point with band energies (14 atoms, 48 k-points, with a search for the band edges over many further k-points): 14 s on 16 vCPUs (AMD EPYC).", "Together these used 13 vCPU-minutes.", "Of these, the runs added for a study of the band edges with spin–orbit coupling (methods run: r²SCAN+SOC) used 3.7 vCPU-minutes.", "A calculation may also rest on runs that weren't added for it."]}}